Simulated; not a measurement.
{"formula": "Sn3SbSe2", "space_group": "Pnma", "property": "Mössbauer parameters", "of": {"nucleus": "121Sb"}, "method": {"name": "r²SCAN+rVV10", "program": "dft", "known_error": "In our tests its isomer shifts missed 16 measured ones by 0.5 mm/s on average, and its quadrupole couplings missed 83 measured ones of various elements, three of them Sb's, by 10% in the median."}, "notes": ["The parameters are for atoms at rest. Velocities are for the γ ray of 37.13 keV. The coupling is eQVzz, for the ground level's tabulated quadrupole moment Q of −543 mb (Stone, IAEA, INDC(NDS)-0833, 2021).", "The isomer shift is against InSb, from the density at the nucleus by a straight line that is fitted to the measured shifts of 16 sites. In our tests that line put InSb itself at +0.47 mm/s, and not at zero. How well it ranks similar crystals hasn't been tested.", "Spin–orbit coupling is left out, which can move the gradients at and beside Sn and Sb. In our tests it moved some heavy elements' by next to nothing, and Bi's in Bi₂Se₃ by over half."], "caution": "Some of these results are doubtful; see the notes after them.", "values": {"sites": {"Sb": {"isomer_shift_mm_per_s": -0.83, "quadrupole_coupling_mm_per_s": -5.35, "Vzz_1e21_V_per_m2": 12.2, "asymmetry": 0.28, "Vzz_axis": "along b (towards a neighbouring Sn)"}}}, "structure": {"cell": {"a": 8.787, "b": 5.915, "c": 12.928}, "sites": [["Sn", "4c", 0.0826, 0.25, 0.0897], ["Sn", "4c", 0.1049, 0.25, 0.7435], ["Sn", "4c", 0.1106, 0.25, 0.4193], ["Sb", "4c", 0.3624, 0.25, 0.5839], ["Se", "4c", 0.3724, 0.25, 0.2548], ["Se", "4c", 0.3889, 0.25, 0.9143]], "relaxed_in": "r²SCAN+rVV10", "starting_structure": "a calculated one from the Alexandria database"}, "ground_state": {"method": "r²SCAN+rVV10", "program": "dft", "energy_above_hull_meV_per_atom": 55, "magnetic_order": "none"}, "notes_on_the_results": {"notes": ["At Sb, a coarser mesh of k-points changes the quadrupole coupling by 0.30 mm/s.", "By Löwdin's projections, Sb's valence shell holds 1.62 s and 3.40 p electrons, of which the p orbital along the axis of Vzz holds 1.06 electrons, and the two across it 1.17 each on average. These counts move charge from anions to cations, so they compare only between sites with like neighbours, and to about 0.03 electron. In our tests an imbalance of under 0.2 electron followed the gradient poorly. In a few test crystals an s electron was worth about −19 mm/s of shift, and a p electron +1."]}, "run_times": {"this_property": ["r²SCAN+rVV10 single point with electric field gradients, 2 runs (24 atoms): 55 s (140 k-points) and 71 s (288 k-points) on 16 vCPUs (Intel Xeon).", "r²SCAN+rVV10 single point (24 atoms, 140 k-points): 62 s on 16 vCPUs (Intel Xeon).", "Together these used 50 vCPU-minutes."]}}